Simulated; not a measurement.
{"formula": "Mg7Ag2Ga", "space_group": "P3m1", "property": "electric field gradients and quadrupole couplings", "method": {"name": "r²SCAN", "program": "dft", "known_error": "In our tests on 74 crystals, 83 quadrupole couplings of various elements lay typically 10% from the measured ones, and within 25% four times in five, though small ones can be far off."}, "notes": ["The gradients are for atoms at rest. Vzz is the tensor's principal value of largest size. A coupling is the size of eQVzz/h, for the isotope's tabulated quadrupole moment Q (Stone, IAEA, INDC(NDS)-0833, 2021). A site's number counts its element's sites in the structure's order."], "structure": {"cell": {"a": 4.642, "c": 11.466}, "sites": [["Mg", "1a", 0, 0, 0], ["Mg", "1a", 0, 0, 0.2582], ["Mg", "1a", 0, 0, 0.5252], ["Mg", "1b", "1/3", "2/3", 0.3685], ["Mg", "1b", "1/3", "2/3", 0.8502], ["Mg", "1c", "2/3", "1/3", 0.1467], ["Mg", "1c", "2/3", "1/3", 0.6804], ["Ag", "1a", 0, 0, 0.7625], ["Ag", "1b", "1/3", "2/3", 0.109], ["Ga", "1c", "2/3", "1/3", 0.4205]], "relaxed_in": "r²SCAN", "starting_structure": "a calculated one from the Alexandria database"}, "values": {"sites": {"Mg1": {"Vzz_1e21_V_per_m2": -1.04, "asymmetry": 0.0, "isotope": "25Mg", "quadrupole_coupling_size_MHz": 5.01, "highest_NQR_line_MHz": 1.5}, "Mg2": {"Vzz_1e21_V_per_m2": -0.2, "asymmetry": 0.0, "isotope": "25Mg", "quadrupole_coupling_size_MHz": 0.964, "highest_NQR_line_MHz": 0.289}, "Mg3": {"Vzz_1e21_V_per_m2": -1.05, "asymmetry": 0.0, "isotope": "25Mg", "quadrupole_coupling_size_MHz": 5.07, "highest_NQR_line_MHz": 1.52}, "Mg4": {"Vzz_1e21_V_per_m2": 0.96, "asymmetry": 0.0, "isotope": "25Mg", "quadrupole_coupling_size_MHz": 4.62, "highest_NQR_line_MHz": 1.39}, "Mg5": {"Vzz_1e21_V_per_m2": 0.06, "asymmetry": 0.0, "isotope": "25Mg", "quadrupole_coupling_size_MHz": 0.268, "highest_NQR_line_MHz": 0.081}, "Mg6": {"Vzz_1e21_V_per_m2": 1.63, "asymmetry": 0.0, "isotope": "25Mg", "quadrupole_coupling_size_MHz": 7.85, "highest_NQR_line_MHz": 2.35}, "Mg7": {"Vzz_1e21_V_per_m2": 0.24, "asymmetry": 0.0, "isotope": "25Mg", "quadrupole_coupling_size_MHz": 1.15, "highest_NQR_line_MHz": 0.346}, "Ag1": {"Vzz_1e21_V_per_m2": -4.11, "asymmetry": 0.0}, "Ag2": {"Vzz_1e21_V_per_m2": 1.39, "asymmetry": 0.0}, "Ga": {"Vzz_1e21_V_per_m2": 3.3, "asymmetry": 0.0, "Vzz_axis": "along c (towards a neighbouring Mg)", "isotope": "69Ga", "quadrupole_coupling_size_MHz": 13.6, "highest_NQR_line_MHz": 6.82}}}, "ground_state": {"method": "r²SCAN", "program": "dft", "energy_above_hull_meV_per_atom": 78, "magnetic_order": "none"}, "notes_on_the_results": {"notes": ["By Löwdin's projections, Ga's p orbital along the axis of Vzz holds 1.29 electrons, and the two across it 1.33 each on average. These counts move charge from anions to cations, so they compare only between sites with like neighbours, and to about 0.03 electron. In our tests an imbalance of under 0.2 electron followed the gradient poorly.", "At Mg1, Mg2, Mg3, Mg4, Mg5, Mg6, Mg7, Ag1 and Ag2, a coarser mesh of k-points may change the gradient by up to a quarter, or by 0.04 × 10²¹ V/m² where it is small."]}, "run_times": {"this_property": ["r²SCAN single point with electric field gradients, 2 runs (10 atoms): 15 s (1,944 k-points) and 20 s (1,125 k-points) on 16 vCPUs.", "r²SCAN single point (10 atoms, 540 k-points): 46 s on 4 vCPUs (Intel Xeon).", "Together these used 12 vCPU-minutes."]}}